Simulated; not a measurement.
{"formula": "MgAl2O4", "space_group": "Fd-3m", "property": "the electronic and static permittivities, Born charges and optical vibrations at Γ", "method": {"name": "the dielectric response, starting from the crystal as relaxed in r²SCANh", "program": "our DFT code", "run_in": "r²SCANh", "as_run": ["Our DFT code calculated the response to a field and the vibrations at Γ by perturbation theory in r²SCANh, for the relaxed crystal."], "by_quantity": ["birefringence: r²SCANh, of the electrons alone, at long wavelengths; in size", "refractive index: r²SCANh, of the electrons alone, at long wavelengths"], "in_general": "Perturbation theory gives the electronic permittivity and, except in most magnets, the Born charges. Where it can't take the ground state's functional, another stands in. Harmonic vibrations give the ions' part. Against measurements, r²SCAN's electronic permittivity was typically 5% off (HSE06's 2%), at worst 31% high or 66% low, and the top frequency 3%. Across 120 crystals, r²SCAN's static permittivity was typically 4% off below 20, and 21% above. Our DFT code gives the electrons' response and force constants. A repeat uses VASP. Our own scripts take slopes where runs give only forces or Berry phases, impose symmetry and sum rules, find the modes, and apply Gonze and Lee's formulas."}, "notes": ["Our DFT code calculated the response to a field and the vibrations at Γ by perturbation theory in r²SCANh, for the relaxed crystal."], "values": {"electronic_permittivity": 2.84, "static_permittivity": 7.8, "refractive_index": 1.685, "birefringence": 0, "lowest_optical_vibration_at_Γ_in_cm⁻¹": 269, "highest_vibration_at_Γ_without_the_longitudinal_shift_in_cm⁻¹": 780, "highest_vibration_at_Γ_with_the_longitudinal_shift_in_cm⁻¹": 867}, "structure": {"origin_choice": 2, "cell": {"a": 8.062}, "sites": [["Mg", "8a", 0.125, 0.125, 0.125], ["Al", "16d", 0.5, 0.5, 0.5], ["O", "32e", 0.2636, 0.2636, 0.2636]], "relaxed_in": "r²SCANh", "starting_structure": "a measured one from the Crystallography Open Database"}, "notes_on_the_results": {"notes": ["Electronic permittivity ε∞, with the ions held: 2.84. Well below the gap and above the vibrations, the mean gives a refractive index of 1.685.", "Born charges in e, as means over directions: Mg +2.03, Al +2.80 (principal values +2.53, +2.53 and +3.35), O −1.91.", "Static permittivity, with the ions free and the cell held: 7.79. Of the 4.95 that the ions add to the mean, 4.07 comes from the vibration at 484 cm⁻¹ (kinetic energy 52% Al and 43% O) and 0.57 from that at 683 cm⁻¹ (61% O and 37% Al). The lowest vibration that adds 0.1 or more is at 313 cm⁻¹ (51% Mg, 27% Al and 22% O), and adds 0.28. The polar vibrations' mean frequency, weighted by what each adds and taken over inverse squares, is 479 cm⁻¹.", "Optical vibrations at Γ, without the longitudinal shift, in cm⁻¹: 269 (×3), 313* (×3), 318 (×3), 350 (×3), 401 (×2), 414 (×2), 465 (×3), 484* (×3), 567 (×3), 589* (×3), 613 (×2), 669, 680 (×3), 683* (×3), 764, 780. Those marked * are infrared-active. The lowest one's kinetic energy is 80% Al and 20% O, and the highest one's 100% O. With the field that a long polar wave brings, the highest frequency in any direction is 867 cm⁻¹, and that vibration's kinetic energy is 56% O and 36% Al."]}, "run_times": {"this_calculation": ["Our DFT code, r²SCANh DFPT Γ-point phonons with their ground state (14 atoms, 4×4×4 k-mesh): 2.8 min on 16 vCPUs (Intel Xeon).", "Our DFT code, r²SCANh single point (14 atoms, 3×3×3 k-mesh): 5 s on 16 vCPUs (Intel Xeon).", "Our DFT code, r²SCANh DFPT permittivity and Born charges with their ground state (14 atoms, 3×3×3 k-mesh): 65 s on 16 vCPUs (Intel Xeon).", "Together these used 63 vCPU-minutes."]}}